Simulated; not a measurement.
{"formula": "UCoH6", "space_group": "R-3m", "property": "band gap", "method": {"name": "HSE06, without phonons or spin–orbit coupling", "program": "dft", "known_error": "We have no test on such magnets, and in our tests on four magnetic dioxides of actinides HSE06 missed the measured gap by 0.3 eV on average."}, "notes": ["Whether the gap is direct is judged in the zone of the magnetic cell, which is twice as large as the crystal's primitive cell and folds its bands.", "If this gap lies between the filled and the empty d levels of Co, HSE06 may overstate it, since in pyrite it sets such levels over 1 eV farther apart than GW does (Zhang and Jiang, 2021, Front. Chem. 9, 747972).", "HSE06 with spin–orbit coupling isn't set up here for magnets.", "Spin–orbit coupling, which is left out, splits a partly filled f shell, and may change this gap markedly.", "The remaining notes are on the crystal's structure and ground state.", "A partly filled 5f shell has several states in r²SCAN, and a calculation can end in one that is up to 0.1 eV per atom above the lowest, with another gap and another ranking of the magnetic orders. In our tests, r²SCAN's volumes for metals with moments on uranium ran from 4% too small to 7% too large.", "DFT can miss strong correlation in the 5f bands of uranium, so the real states at the Fermi level may be quite different.", "r²SCAN can give a metal moments that are too large, or that the real one lacks, and can choose the wrong order."], "caution": "The crystal's structure or ground state is in some doubt; see the notes after the results.", "values": {"band_gap_eV": 0.45, "gap_type": "direct", "least_direct_gap_eV": 0.45, "band_gap_with_spin_orbit_eV": null}, "structure": {"cell": {"a": 4.376, "c": 11.218}, "sites": [["U", "3a", 0, 0, 0], ["Co", "3b", 0, 0, 0.5], ["H", "18h", 0.1653, 0.8347, 0.2415]], "relaxed_in": "r²SCAN", "starting_structure": "a calculated one from the Alexandria database"}, "ground_state": {"method": "r²SCAN", "program": "dft", "energy_above_hull_meV_per_atom": 0, "band_gap_eV": 0.0, "band_gap_with_spin_orbit_eV": 0.0, "magnetic_order": "antiferromagnetic"}, "notes_on_the_results": {"notes": ["The remaining notes are on the crystal's structure and ground state.", "The ground state's moments on uranium are the spins alone, without the orbital moments that spin–orbit coupling brings. The real moments on uranium, and their order, may be quite different, and in many such metals they vanish.", "In its magnetic order, a distortion shifts atoms by up to 0.02 Å, which is averaged out in the structure that is given.", "The ground state's bands, in r²SCAN, touch or overlap only slightly, and that functional can close a real gap.", "Spin–orbit coupling takes the ground state's density of states at the Fermi level from 0.19 to 0.24 per eV per atom."]}, "run_times": {"this_property": ["HSE06 single point with band energies, 3 runs (16 atoms, 108 k-points, spin-polarised): from 4.7 min (bands at 5 k-points) to 5.6 min (bands at 9 k-points) on 16 vCPUs (Intel Xeon), summing to 15 min.", "PBEsol+U single point, 2 runs (16 atoms, 24 k-points, spin-polarised): 9 to 22 s each on 4 vCPUs (Intel Xeon).", "PBEsol+U search for the lowest filling of the orbitals (16 atoms, 24 k-points, spin-polarised, light settings): 2.4 min on 4 vCPUs (Intel Xeon).", "Together these used 4.3 vCPU-hours."]}}